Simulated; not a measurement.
{"formula": "Li2In2SiSe6", "space_group": "Cc", "property": "relaxed structure and ground state", "method": {"name": "r²SCAN", "program": "dft", "in_general": "The crystal is relaxed with density functional theory in a plane-wave PAW code, using r²SCAN, a meta-GGA functional, with spin. DFT starts from a learned potential's guess (PET-MAD or PET-OMat) where that lies near the starting structure, and from the starting structure too where the guess goes far. A few collinear magnetic orders are tried wherever a moment survives, and the relaxation keeps the starting symmetry unless such an order lowers it. All this is at 0 K, for perfectly ordered crystals, without zero-point energy, spin–orbit coupling, a Hubbard U or long-range dispersion forces."}, "values": {"volume_Å3_per_atom": 25.88, "density_g_per_cm3": 4.35, "formation_energy_eV_per_atom": -0.91, "cohesive_energy_eV_per_atom": 3.44, "band_gap_eV": 2.0, "least_direct_gap_eV": 2.0, "magnetic_order": "none"}, "structure": {"cell": {"a": 12.769, "b": 7.459, "c": 12.701, "beta": 109.73}, "sites": [["Li", "4a", 0, 0.1016, 0], ["Li", "4a", 0.2082, 0.2971, 0.663], ["In", "4a", 0.0194, 0.4057, 0.31], ["In", "4a", 0.3436, 0.0664, 0.007], ["Si", "4a", 0.2731, 0.2313, 0.2499], ["Se", "4a", 0.0151, 0.2556, 0.4938], ["Se", "4a", 0.1988, 0.2587, 0.062], ["Se", "4a", 0.2041, 0.018, 0.8023], ["Se", "4a", 0.2259, 0.4778, 0.3289], ["Se", "4a", 0.3947, 0.2325, 0.6205], ["Se", "4a", 0.4606, 0.2466, 0.3031]], "relaxed_in": "r²SCAN", "starting_structure": "a measured one from the Crystallography Open Database", "before_relaxation": {"space_group": "Cc", "cell": {"a": 12.621, "b": 7.379, "c": 12.58, "beta": 109.7}, "sites": [["Li", "4a", 0, 0.099, 0], ["Li", "4a", 0.2094, 0.312, 0.6569], ["In", "4a", 0.0208, 0.4053, 0.3112], ["In", "4a", 0.3433, 0.0672, 0.0079], ["Si", "4a", 0.2745, 0.2318, 0.2524], ["Se", "4a", 0.0157, 0.2563, 0.4948], ["Se", "4a", 0.1995, 0.2632, 0.0634], ["Se", "4a", 0.2034, 0.0186, 0.8032], ["Se", "4a", 0.2287, 0.4793, 0.3331], ["Se", "4a", 0.3962, 0.2323, 0.6213], ["Se", "4a", 0.4631, 0.2473, 0.3029]]}}, "measured": ["Measured at an unlisted temperature: a = 12.621 Å, b = 7.379 Å, c = 12.580 Å and β = 109.70° (Yin et al., Inorganic Chemistry, 2012; COD 4329225). The relaxed volume is 3.2% larger. In the measured cell, the relaxed fractional coordinates put every atom within 0.14 Å of its measured place."], "notes_on_the_results": {"notes": ["Relaxed Li₂In₂SiSe₆: space group Cc, 22 atoms in the primitive cell, 25.88 Å³ per atom, 4.35 g/cm³", "Neighbours: Li1 and Li2 have 4 Se at 2.63 to 2.74 Å [LiSe₄, with angles of 87 to 122°]. In1 and In2 have 4 Se at 2.61 to 2.64 Å [InSe₄ tetrahedron, angles 92 to 118°]. Si has 4 Se (1 at 2.25, 2 at 2.26 and 1 at 2.27 Å) [SiSe₄ tetrahedron, angles 104 to 116°]. Se1 and Se5 have 2 In at 2.61 to 2.62 Å and 2 Li at 2.66 to 2.69 Å. Se2, Se3, Se4 and Se6 have 1 Si at 2.25 to 2.27 Å, 1 In at 2.62 to 2.64 Å and 1 Li at 2.63 to 2.74 Å. The shortest Li–Si distance is 3.70 Å, In–Si 3.70 Å and In–In 3.89 Å.", "DFT ends in this structure both from the starting structure and from a learned potential's guess.", "Formation energy: −0.910 eV per atom, from bcc Li (space group Im-3m), tetragonal In (space group I4/mmm), Si (space group Fd-3m) and trigonal Se (space group P3_121).", "Magnetism: no moments survive from a start with parallel spins.", "Band gap (r²SCAN): 2.00 eV, direct, at Γ."]}, "run_times": {"this_calculation": ["The learned potential PET-MAD, first guess at the structure, which DFT may not use (22 atoms): 19 s on 4 vCPUs (AMD EPYC).", "r²SCAN single point (22 atoms, 18 k-points, spin-polarised): 38 s on 4 vCPUs (AMD EPYC).", "r²SCAN single point, 2 runs (22 atoms): 35 s (75 k-points) and 36 s (24 k-points, spin-polarised) on 16 vCPUs (Intel Xeon).", "r²SCAN relaxation, 2 runs (22 atoms, 5 steps): 25 s (15 k-points) and 29 s (18 k-points) on 16 vCPUs (Intel Xeon).", "r²SCAN single point with band energies (22 atoms, 18 k-points, bands at 54 k-points): 31 s on 16 vCPUs (Intel Xeon).", "r²SCAN single point with band energies (22 atoms, 18 k-points, bands at 5 k-points): 22 s on 4 vCPUs (AMD EPYC).", "Together these used 47 vCPU-minutes."]}}